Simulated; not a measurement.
{"formula": "Ba2Ni2Cu", "space_group": "Immm", "property": "relaxed structure and formation energy", "method": {"name": "r²SCAN", "program": "dft", "known_error": "On alloys and other crystals with few anions or none in our tests, it missed measured formation enthalpies by 0.05 eV per atom and volumes by 1.5% on average. Its competing phases and elements may have used any of our builds. Put on one zero, their energies agreed within 0.13 meV per atom in nine of ten, but about one magnetic run in fifty ended in another state."}, "notes": ["The hull is built from a list of measured and predicted phases of these elements, in the same method. Most of those were relaxed by a learned potential and then loosely by DFT, which in a few left the potential's cell as it was.", "In our tests the cohesive energies of 22 transition metals missed by 0.4 eV per atom on average, and a compound carries its elements' errors in proportion.", "The states at the Fermi level are averaged over about 0.1 eV.", "The formation energy is relative to bcc Ba, ferromagnetic fcc Ni and fcc Cu."], "caution": "Some of these results are doubtful; see the notes after them.", "structure": {"cell": {"a": 4.381, "b": 5.651, "c": 9.513}, "sites": [["Ba", "4i", 0, 0, 0.3135], ["Ni", "4g", 0, 0.2053, 0], ["Cu", "2b", 0, 0.5, 0.5]], "relaxed_in": "r²SCAN", "before_relaxation": {"source": "a guess, made by putting other elements into a known structure and scaling its cell", "space_group": "Immm", "cell": {"a": 4.559, "b": 5.496, "c": 9.374}, "sites": [["Ba", "4i", 0, 0, 0.304], ["Ni", "4g", 0, 0.2555, 0], ["Cu", "2b", 0, 0.5, 0.5]]}}, "values": {"formation_energy_eV_per_atom": 0.089, "energy_above_hull_meV_per_atom": 114, "cohesive_energy_eV_per_atom": 3.37, "band_gap_eV": 0.0, "states_at_fermi_level_per_eV_per_atom": 0.42, "unenhanced_sommerfeld_coefficient_mJ_per_K2_per_mol_of_atoms": 1.0, "density_g_per_cm3": 6.42, "volume_Å3_per_atom": 23.55, "magnetic_order": "none", "dimensions_of_bonding": 3, "is_polar": false, "nearest_neighbours_Å": {"Ni–Ni": 2.32, "Ni–Cu": 2.48, "Ba–Ni": 3.2}, "neighbours": {"Ba": "6 Ni (2 at 3.20 and 4 at 3.27 Å), 4 Cu (2 at 3.34 and 2 at 3.70 Å) and 5 Ba (1 at 3.55 and 4 at 3.77 Å)", "Ni": "1 Ni at 2.32 Å, 2 Cu at 2.48 Å and 6 Ba (2 at 3.20 and 4 at 3.27 Å)", "Cu": "4 Ni at 2.48 Å and 8 Ba (4 at 3.34 and 4 at 3.70 Å) [icosahedron]"}, "lowest_mixture_of_other_formulas": [{"formula": "Ba2Ni3", "space_group": "P-3m1", "share_of_atoms": 0.5, "formation_energy_eV_per_atom": -0.018, "structure_is_from": "OQMD"}, {"formula": "BaCu", "space_group": "P6_3/mmc", "share_of_atoms": 0.4, "formation_energy_eV_per_atom": -0.039, "structure_is_from": "the Materials Project"}, {"formula": "Ni", "share_of_atoms": 0.1}], "energy_above_that_mixture_meV_per_atom": 114}, "notes_on_the_results": {"notes": ["DFT reaches this structure both by itself and after a learned potential has taken the relaxation's first steps. No distortion of lower symmetry was looked for, except any that an order of spins or orbitals brings, so the crystal may be unstable against one.", "Another structure of this formula, one from Alexandria in space group R-3m, lies 110 meV per atom below the crystal. That structure has a formation energy of −0.020 eV per atom and 28.3 Å³ per atom, and is listed with 5 atoms in its primitive cell. On its own mesh of k-points, that structure's gap is zero in r²SCAN.", "No lower state came from starting with parallel or opposed spins."]}, "run_times": {"relaxation_and_ground_state": ["The learned potential PET-OMat, first guess at the structure, which DFT may not use (5 atoms): 8 s on 4 vCPUs (AMD EPYC).", "r²SCAN single point, 9 runs: from 8 s (5 atoms, 256 k-points, spin-polarised, light settings) to 42 s (10 atoms, 128 k-points, spin-polarised, light settings) on 4 vCPUs (Intel Xeon), summing to 2.7 min.", "r²SCAN single point, 3 runs (10 atoms, 128 k-points, spin-polarised, light settings): 6 to 9 s each on 16 vCPUs, summing to 23 s.", "r²SCAN relaxation, 2 runs (5 atoms): 22 s (128 k-points, 8 steps) and 24 s (320 k-points, 5 steps) on 4 vCPUs (Intel Xeon).", "r²SCAN single point with band energies (5 atoms, 432 k-points, bands at 322 k-points): 50 s on 4 vCPUs (Intel Xeon).", "Together these used 24 vCPU-minutes."]}}